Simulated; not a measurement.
{"formula": "Ni3Pt", "space_group": "P6_3/mmc", "property": "Bader charges", "method": {"name": "r²SCAN, with Bader's analysis of the density", "program": "our DFT code", "known_error": "In our tests on over 100 crystals, our DFT code's and VASP's mean charges of an element differed by 0.01 e in the median, and by about 0.3 e at most, in perchlorates, where our DFT code's match a calculation with all the electrons."}, "notes": ["A Bader charge is not an oxidation state: in a salt it's usually smaller, and in an alloy it also counts how the atoms share the space.", "Our own script averages the atoms' charges, and gives any maximum of the density on a bond between two like atoms of a non-metal or metalloid to those atoms.", "Electrons between the atoms, as in an electride, count as an atom's unless the density has a maximum there.", "The values leave out spin–orbit coupling.", "The remaining notes are on the crystal's structure and ground state.", "r²SCAN can give a metal moments that are too large, or that the real one lacks, and can choose the wrong order."], "values": {"mean_charges_e": {"Ni": 0.23, "Pt": -0.7}, "mean_basin_volumes_Å3": {"Ni": 10.3, "Pt": 16.9}}, "structure": {"cell": {"a": 5.144, "c": 4.168}, "sites": [["Ni", "6h", 0.837, 0.674, 0.25], ["Pt", "2c", "1/3", "2/3", 0.25]], "relaxed_in": "r²SCAN", "starting_structure": "a calculated one from the Alexandria database"}, "ground_state": {"method": "r²SCAN", "program": "our DFT code", "energy_above_hull_meV_per_atom": 33, "magnetic_order": "ferromagnetic"}, "notes_on_the_results": {"notes": ["The remaining notes are on the crystal's structure and ground state.", "The crystal lies 33 meV per atom above another structure of this formula, one from the Materials Project in space group Pm-3m."]}, "run_times": {"this_property": ["Our DFT code, r²SCAN single point with Bader charges (8 atoms, 1,200 k-points, spin-polarised): 85 s on 4 vCPUs (AMD EPYC)."]}}